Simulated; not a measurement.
{"material": "WIr on AlGaN₂(0001)", "family": "contacts to nitride semiconductors", "design": {"semiconductor": "AlGaN2", "face": "(0001)", "contact": "WIr"}, "name": "WIr on AlGaN₂(0001)", "semiconductor": "AlGaN2", "semiconductor_face": "(0001)", "contact": "WIr", "contact_structure": "relaxed from COD 1523681", "contact_space_group": "Pmma", "spin": "none, so any magnetic order is left out", "terminating_element": null, "segregated_element": null, "method": "Periodic cells of alternating semiconductor and contact, each with two interfaces and its own orientation of the contact, which takes the strain. The learned potential PET-MAD chose each cell's endings and arrangement. Our DFT code then relaxed all but the semiconductor's middle in r²SCAN (PAW, 480 eV). A barrier joins r²SCAN's Fermi level to the bulk's HSE06 band edges through the electrostatic potential in that middle, with spin–orbit coupling in the valence edge. It is the named face's, and the interface energy is the mean of that face's and the opposite one's. The interface energy is against the bulk semiconductor and the strained contact, whose strain energy is the learned potential's, at the chemical potentials given, which are in the middle of any range that is left free, and against the pure element for any added atoms. That with no reservoir has each cell at the potentials that favour it least, of those that the two crystals allow with the difference between the two mixed elements held as given. A relaxation has settled once its forces are under 0.12 eV/Å and the next step promises under 0.03 eV, or once they are under 0.35 eV/Å and two steps have gained under 0.03 eV.", "check_against_measurements": {"summary": "This method failed its comparison with measurements on such contacts. Against published electron barriers of 13 contacts on GaN and AlN, it was 1.16 eV off (root mean square), though studies of n-type and p-type layers differ by more than that among themselves. Within one study, the difference between two contacts was 1.00 eV off, which is worse than the 0.42 eV of predicting none. AlGaN₂, BN, most compounds and interface energies are unchecked. That comparison came before the search was made to favour stoichiometric faces, and a rerun of most of its cases was still worse than predicting none. The calculated gaps of GaN and AlN are 3.15 and 5.61 eV, against a measured 3.43 (Liu et al., MRS Proceedings) and 6.02 (Physical Review B 82, 075208, 2010). So these values are this method's, and aren't known to be a real contact's.", "properties": {}}, "notes": ["across this face the ordered alloy is a stack of pure planes, and each face is tried with only three of its four endings, so which parent compound's layer the contact meets, and a surplus of up to a plane, needn't be a preference", "on this polar face the barrier is rough, as the potential's slope in the semiconductor's middle is followed in a straight line to the face", "every interface is clean and at 0 K; the search lets the outer 3 to 4 Å of each crystal mix, which for a reactive metal can take up most or all of the contact, as that may be only 11 Å thick", "the search is short and can miss the lowest arrangement, and the barriers have no image lowering or band bending", "the k-mesh is shifted to leave out the zone's centre, so states at a band's very edge aren't sampled; a negative barrier means that the Fermi level lies in the band, and its size is rough", "VASP supplied the band edges' small steps from the k-mesh to the true extrema, and the spin–orbit shift", "the two mixed elements' chemical potentials differ as the energies of formation of AlN and GaN do, or as nearly as the contact allows", "in choosing the cells, any more or less N than a stoichiometric face has was priced at whichever end of the semiconductor's range of chemical potentials favours it least", "AlGaN₂ is an ordered crystal, which stands for the alloy with equal parts", "the search could add or remove outer atoms, so the element that meets the contact needn't be the one that usually ends this face"], "caution": "Some of these results are doubtful; see the notes after them.", "electron_barrier_eV": 1.52, "hole_barrier_eV": 2.66, "hse06_band_gap_eV": 4.18, "interface_energy_J_per_m2": 2.46, "interface_energy_with_no_reservoir_J_per_m2": 2.62, "values_are": "means over the cells", "cells_without_a_result": 0, "barrier_standard_error_eV": 0.76, "barrier_standard_error_is": "from these cells' scatter", "chemical_potentials_against_the_elements_eV": {"Al": -2.6, "Ga": -0.65, "N": -0.65, "W": -0.3, "Ir": -0.3}, "cells": [{"contact_face": "(100)", "contact_strains_percent": [-1.6, -2.3], "area_angstrom2": 25.7, "formula": "Al12Ga15Ir12N27W11", "electron_barrier_eV": 2.34, "hole_barrier_eV": 1.85, "interface_energy_J_per_m2": 2.47, "rough_electron_barrier_at_the_opposite_face_eV": 1.48, "k_mesh": [6, 6, 1], "largest_force_eV_per_angstrom": 0.103, "relaxation_settled": true, "thickest_mixed_layer_angstrom": 0.0, "contact_atoms": 23, "contact_atoms_over_3.6_angstrom_from_the_semiconductors": 16, "structure_from_the_learned_potential": {"lattice_angstrom": [[0.0, 5.448, 0.0], [-4.718, -2.724, 0.0], [-0.65, -1.151, 36.839]], "species": ["Ir", "Ir", "W", "W", "Ir", "W", "Ir", "N", "N", "N", "Ga", "Ga", "Ga", "N", "N", "N", "Al", "Al", "Al", "N", "N", "N", "Ga", "Ga", "Ga", "N", "N", "N", "Al", "Al", "Al", "N", "N", "N", "Ga", "Ga", "Ga", "N", "N", "N", "Al", "Al", "Al", "N", "N", "N", "Ga", "Ga", "Ga", "N", "N", "N", "Al", "Al", "Al", "N", "N", "N", "Ga", "Ga", "Ga", "W", "Ir", "Ir", "W", "W", "W", "Ir", "Ir", "Ir", "Ir", "W", "W", "Ir", "Ir", "W", "W"], "cartesian_positions_angstrom": [[-1.812, 2.86, -14.828], [-1.751, 0.122, -14.783], [-4.109, -1.277, -14.778], [-4.151, 1.483, -14.704], [-3.283, 0.111, -12.591], [-1.026, 2.406, -12.515], [-0.27, 0.062, -12.519], [-1.555, 2.717, -10.612], [-3.157, 0.004, -10.486], [0.002, 0.001, -10.457], [-1.581, -0.906, -9.879], [-3.143, 1.811, -9.879], [-4.692, -0.918, -9.806], [-1.577, 4.528, -7.917], [-3.136, 1.821, -7.917], [-0.006, 1.82, -7.881], [-0.001, 5.439, -7.32], [-3.14, 0.004, -7.315], [-1.579, 2.727, -7.304], [-3.145, 0.002, -5.432], [-0.001, -0.002, -5.435], [-1.575, 2.725, -5.424], [-4.718, -0.908, -4.756], [-1.573, 4.542, -4.752], [-3.147, 1.817, -4.752], [-4.718, -0.908, -2.798], [-1.573, 4.54, -2.798], [-3.145, 1.816, -2.798], [-3.145, 0.0, -2.226], [0.0, 0.0, -2.226], [-1.573, 2.724, -2.226], [-3.145, 0.0, -0.334], [0.0, 0.0, -0.334], [-1.573, 2.724, -0.334], [-4.718, -0.908, 0.334], [-1.573, 4.54, 0.334], [-3.145, 1.816, 0.334], [-4.718, -0.908, 2.3], [-1.573, 4.54, 2.3], [-3.145, 1.816, 2.3], [-3.145, 0.0, 2.872], [0.0, 0.0, 2.872], [-1.573, 2.724, 2.872], [-3.146, 0.0, 4.769], [-0.0, 0.001, 4.765], [-1.574, 2.724, 4.768], [-4.719, -0.909, 5.431], [-1.571, 4.542, 5.428], [-3.148, 1.818, 5.43], [-1.568, -0.906, 7.392], [-3.15, 1.82, 7.397], [-4.717, -0.912, 7.398], [-3.142, 0.001, 7.953], [-1.572, 2.727, 7.956], [-0.003, -0.002, 7.971], [-3.143, -0.003, 9.844], [-1.571, 2.724, 9.849], [-0.007, 5.436, 9.894], [-4.709, -0.909, 10.538], [-3.138, 1.802, 10.579], [-1.593, 4.524, 10.598], [-0.117, 0.355, 13.087], [-2.45, -1.024, 13.055], [-2.457, 1.693, 13.073], [-0.158, 3.056, 13.134], [-1.744, 0.328, 15.285], [-1.759, 3.063, 15.293], [-4.118, -1.029, 15.293], [-4.108, 1.701, 15.306], [-2.448, -1.025, 17.564], [-2.443, 1.696, 17.56], [-0.102, 3.061, 17.562], [-0.1, 0.338, 17.573], [-4.118, -1.026, 19.812], [-4.111, 1.692, 19.802], [-1.748, 0.333, 19.825], [-1.743, 3.07, 19.804]]}, "structure_relaxed_in_r2scan": {"lattice_angstrom": [[0.0, 5.448, 0.0], [-4.718, -2.724, 0.0], [-0.624, -1.225, 36.845]], "species": ["Ir", "Ir", "W", "W", "Ir", "W", "Ir", "N", "N", "N", "Ga", "Ga", "Ga", "N", "N", "N", "Al", "Al", "Al", "N", "N", "N", "Ga", "Ga", "Ga", "N", "N", "N", "Al", "Al", "Al", "N", "N", "N", "Ga", "Ga", "Ga", "N", "N", "N", "Al", "Al", "Al", "N", "N", "N", "Ga", "Ga", "Ga", "N", "N", "N", "Al", "Al", "Al", "N", "N", "N", "Ga", "Ga", "Ga", "W", "Ir", "Ir", "W", "W", "W", "Ir", "Ir", "Ir", "Ir", "W", "W", "Ir", "Ir", "W", "W"], "cartesian_positions_angstrom": [[-1.861, 2.928, -14.77], [-1.778, 0.184, -14.783], [-4.167, -1.225, -14.809], [-4.19, 1.553, -14.716], [-3.281, 0.125, -12.596], [-1.007, 2.42, -12.517], [-0.258, 0.07, -12.526], [-1.545, 2.701, -10.607], [-3.153, -0.008, -10.475], [0.006, -0.014, -10.457], [-1.577, -0.915, -9.887], [-3.142, 1.799, -9.883], [-4.682, -0.936, -9.804], [-1.574, 4.519, -7.909], [-3.132, 1.814, -7.907], [-0.003, 1.811, -7.869], [0.001, 5.43, -7.32], [-3.136, -0.004, -7.316], [-1.576, 2.719, -7.301], [-3.142, -0.004, -5.428], [0.001, -0.008, -5.43], [-1.573, 2.72, -5.418], [-4.715, -0.914, -4.758], [-1.571, 4.536, -4.753], [-3.145, 1.811, -4.753], [-4.718, -0.908, -2.798], [-1.573, 4.54, -2.798], [-3.145, 1.816, -2.798], [-3.145, 0.0, -2.226], [0.0, 0.0, -2.226], [-1.573, 2.724, -2.226], [-3.145, 0.0, -0.334], [0.0, 0.0, -0.334], [-1.573, 2.724, -0.334], [-4.718, -0.908, 0.334], [-1.573, 4.54, 0.334], [-3.145, 1.816, 0.334], [-4.718, -0.908, 2.3], [-1.573, 4.54, 2.3], [-3.145, 1.816, 2.3], [-3.145, 0.0, 2.872], [0.0, 0.0, 2.872], [-1.573, 2.724, 2.872], [-3.142, 0.003, 4.765], [0.004, 0.002, 4.761], [-1.569, 2.726, 4.765], [-4.714, -0.908, 5.429], [-1.566, 4.544, 5.428], [-3.143, 1.821, 5.431], [-1.56, -0.9, 7.387], [-3.142, 1.826, 7.395], [-4.708, -0.909, 7.39], [-3.135, 0.004, 7.957], [-1.56, 2.731, 7.958], [0.005, 0.005, 7.983], [-3.134, -0.002, 9.84], [-1.55, 2.729, 9.842], [0.006, 5.442, 9.901], [-4.696, -0.906, 10.551], [-3.117, 1.805, 10.562], [-1.582, 4.527, 10.592], [-0.142, 0.341, 13.131], [-2.477, -1.03, 13.02], [-2.472, 1.688, 13.04], [-0.175, 3.052, 13.17], [-1.781, 0.323, 15.26], [-1.793, 3.053, 15.26], [-4.139, -1.029, 15.305], [-4.127, 1.695, 15.316], [-2.47, -1.034, 17.556], [-2.459, 1.688, 17.54], [-0.124, 3.054, 17.584], [-0.121, 0.332, 17.6], [-4.125, -1.03, 19.833], [-4.116, 1.69, 19.818], [-1.771, 0.337, 19.826], [-1.765, 3.052, 19.805]]}}, {"contact_face": "(001)", "contact_strains_percent": [5.9, -1.6], "area_angstrom2": 25.7, "formula": "Al12Ga15Ir13N27W11", "electron_barrier_eV": 2.23, "hole_barrier_eV": 1.96, "interface_energy_J_per_m2": 2.21, "rough_electron_barrier_at_the_opposite_face_eV": 1.61, "k_mesh": [6, 6, 1], "largest_force_eV_per_angstrom": 0.051, "relaxation_settled": true, "thickest_mixed_layer_angstrom": 0.0, "contact_atoms": 24, "contact_atoms_over_3.6_angstrom_from_the_semiconductors": 16, "structure_from_the_learned_potential": {"lattice_angstrom": [[0.0, 5.448, 0.0], [-4.718, -2.724, 0.0], [-1.245, -3.426, 37.497]], "species": ["W", "W", "Ir", "Ir", "Ir", "Ir", "W", "W", "N", "N", "N", "Ga", "Ga", "Ga", "N", "N", "N", "Al", "Al", "Al", "N", "N", "N", "Ga", "Ga", "Ga", "N", "N", "N", "Al", "Al", "Al", "N", "N", "N", "Ga", "Ga", "Ga", "N", "N", "N", "Al", "Al", "Al", "N", "N", "N", "Ga", "Ga", "Ga", "Al", "N", "N", "N", "Al", "Al", "N", "N", "Ga", "N", "Ga", "Ga", "W", "Ir", "Ir", "Ir", "Ir", "Ir", "W", "W", "W", "W", "Ir", "Ir", "Ir", "Ir", "W", "W"], "cartesian_positions_angstrom": [[-2.078, 3.331, -15.407], [-4.433, 1.962, -15.413], [-4.452, -0.768, -14.768], [-2.054, 0.617, -14.741], [-0.883, 4.006, -13.112], [-3.254, 2.659, -13.113], [-3.257, -0.071, -12.496], [-0.857, 1.312, -12.312], [-1.494, 2.608, -10.557], [-0.06, 0.124, -10.556], [-3.162, -0.012, -10.503], [-1.528, 4.485, -9.946], [-3.168, 1.88, -9.946], [-4.695, -0.896, -9.683], [-1.572, 4.525, -7.957], [-3.158, 1.823, -7.958], [-4.711, -0.904, -7.802], [-3.121, 0.014, -7.316], [-0.005, 5.424, -7.309], [-1.596, 2.731, -7.309], [-3.134, 0.008, -5.436], [-0.004, -0.009, -5.431], [-1.583, 2.727, -5.431], [-4.717, -0.906, -4.766], [-1.574, 4.54, -4.746], [-3.147, 1.817, -4.746], [-4.718, -0.908, -2.798], [-1.573, 4.54, -2.798], [-3.145, 1.816, -2.798], [-3.145, 0.0, -2.226], [0.0, 0.0, -2.226], [-1.573, 2.724, -2.226], [-3.145, 0.0, -0.334], [0.0, 0.0, -0.334], [-1.573, 2.724, -0.334], [-4.718, -0.908, 0.334], [-1.573, 4.54, 0.334], [-3.145, 1.816, 0.334], [-4.718, -0.908, 2.3], [-1.573, 4.54, 2.3], [-3.145, 1.816, 2.3], [-3.145, 0.0, 2.872], [0.0, 0.0, 2.872], [-1.573, 2.724, 2.872], [-3.15, -0.0, 4.758], [0.0, 0.003, 4.775], [-1.571, 2.726, 4.776], [-4.712, -0.903, 5.435], [-1.581, 4.548, 5.422], [-3.144, 1.808, 5.422], [-3.14, 0.005, 8.014], [-3.142, 1.795, 7.39], [-1.588, 4.556, 7.39], [0.011, 1.824, 7.418], [-1.586, 2.739, 7.925], [-4.712, 2.709, 7.927], [-1.6, 2.767, 9.793], [-4.696, 2.683, 9.796], [-0.091, 1.766, 10.42], [-3.147, 0.003, 10.028], [-1.477, 4.527, 10.62], [-3.108, 1.911, 10.621], [-3.29, -0.075, 12.634], [-0.96, 1.299, 12.695], [-0.924, 3.982, 13.222], [-3.324, 2.69, 13.223], [-2.159, 0.578, 14.943], [-4.492, -0.762, 14.937], [-2.132, 3.316, 15.601], [-4.496, 1.965, 15.599], [-0.953, 1.272, 17.325], [-3.317, -0.086, 17.303], [-3.312, 2.634, 17.985], [-0.956, 4.002, 17.988], [-4.494, -0.773, 19.689], [-2.137, 0.594, 19.691], [-4.489, 1.95, 20.376], [-2.138, 3.321, 20.361]]}, "structure_relaxed_in_r2scan": {"lattice_angstrom": [[0.0, 5.448, 0.0], [-4.718, -2.724, 0.0], [-1.263, -3.456, 37.561]], "species": ["W", "W", "Ir", "Ir", "Ir", "Ir", "W", "W", "N", "N", "N", "Ga", "Ga", "Ga", "N", "N", "N", "Al", "Al", "Al", "N", "N", "N", "Ga", "Ga", "Ga", "N", "N", "N", "Al", "Al", "Al", "N", "N", "N", "Ga", "Ga", "Ga", "N", "N", "N", "Al", "Al", "Al", "N", "N", "N", "Ga", "Ga", "Ga", "Al", "N", "N", "N", "Al", "Al", "N", "N", "Ga", "N", "Ga", "Ga", "W", "Ir", "Ir", "Ir", "Ir", "Ir", "W", "W", "W", "W", "Ir", "Ir", "Ir", "Ir", "W", "W"], "cartesian_positions_angstrom": [[-2.096, 3.332, -15.44], [-4.459, 1.974, -15.455], [-4.469, -0.756, -14.768], [-2.088, 0.614, -14.763], [-0.915, 4.006, -13.133], [-3.286, 2.661, -13.134], [-3.264, -0.07, -12.498], [-0.886, 1.315, -12.364], [-1.493, 2.618, -10.533], [-0.051, 0.12, -10.54], [-3.163, -0.01, -10.493], [-1.523, 4.49, -9.952], [-3.165, 1.883, -9.951], [-4.696, -0.897, -9.695], [-1.572, 4.528, -7.941], [-3.154, 1.819, -7.941], [-4.708, -0.904, -7.794], [-3.122, 0.012, -7.317], [-0.002, 5.425, -7.315], [-1.592, 2.731, -7.316], [-3.134, 0.005, -5.424], [0.0, -0.011, -5.424], [-1.581, 2.727, -5.424], [-4.717, -0.908, -4.771], [-1.572, 4.539, -4.751], [-3.144, 1.816, -4.751], [-4.718, -0.908, -2.798], [-1.573, 4.54, -2.798], [-3.145, 1.816, -2.798], [-3.145, 0.0, -2.226], [0.0, 0.0, -2.226], [-1.573, 2.724, -2.226], [-3.145, 0.0, -0.334], [0.0, 0.0, -0.334], [-1.573, 2.724, -0.334], [-4.718, -0.908, 0.334], [-1.573, 4.54, 0.334], [-3.145, 1.816, 0.334], [-4.718, -0.908, 2.3], [-1.573, 4.54, 2.3], [-3.145, 1.816, 2.3], [-3.145, 0.0, 2.872], [0.0, 0.0, 2.872], [-1.573, 2.724, 2.872], [-3.145, 0.0, 4.754], [0.004, 0.005, 4.768], [-1.568, 2.725, 4.768], [-4.708, -0.902, 5.439], [-1.577, 4.548, 5.426], [-3.141, 1.808, 5.426], [-3.135, 0.006, 8.023], [-3.135, 1.8, 7.381], [-1.581, 4.559, 7.381], [0.015, 1.826, 7.407], [-1.58, 2.744, 7.942], [-4.705, 2.71, 7.942], [-1.589, 2.783, 9.802], [-4.677, 2.683, 9.802], [-0.082, 1.77, 10.459], [-3.139, 0.006, 10.0], [-1.478, 4.548, 10.632], [-3.092, 1.898, 10.635], [-3.345, -0.107, 12.727], [-0.987, 1.257, 12.701], [-1.023, 3.967, 13.232], [-3.374, 2.592, 13.238], [-2.171, 0.559, 14.961], [-4.545, -0.801, 14.945], [-2.2, 3.313, 15.654], [-4.519, 1.89, 15.655], [-1.002, 1.247, 17.353], [-3.365, -0.115, 17.328], [-3.361, 2.61, 18.024], [-1.0, 3.966, 18.028], [-4.541, -0.798, 19.726], [-2.182, 0.563, 19.726], [-4.538, 1.922, 20.405], [-2.184, 3.291, 20.414]]}}, {"contact_face": "(101)", "contact_strains_percent": [-1.6, -4.2], "area_angstrom2": 34.3, "formula": "Al16Ga19Ir16N35W13", "electron_barrier_eV": 0.01, "hole_barrier_eV": 4.17, "interface_energy_J_per_m2": 2.69, "rough_electron_barrier_at_the_opposite_face_eV": 2.67, "k_mesh": [6, 4, 1], "largest_force_eV_per_angstrom": 0.06, "relaxation_settled": true, "thickest_mixed_layer_angstrom": 0.8, "contact_atoms": 29, "contact_atoms_over_3.6_angstrom_from_the_semiconductors": 18, "structure_from_the_learned_potential": {"lattice_angstrom": [[0.0, 5.448, 0.0], [-6.291, 0.0, 0.0], [-1.34, 0.731, 35.564]], "species": ["W", "W", "W", "W", "Ir", "Ir", "Ir", "Ir", "N", "N", "N", "N", "Ga", "Ga", "Ga", "Ga", "N", "N", "N", "N", "Al", "Al", "Al", "Al", "N", "N", "N", "N", "Ga", "Ga", "Ga", "Ga", "N", "N", "N", "N", "Al", "Al", "Al", "Al", "N", "N", "N", "N", "Ga", "Ga", "Ga", "Ga", "N", "N", "N", "N", "Al", "Al", "Al", "Al", "N", "N", "N", "N", "Ga", "Ga", "Ga", "Ga", "Al", "N", "N", "N", "N", "Al", "Al", "Al", "N", "N", "N", "Ga", "W", "Ga", "Ga", "Ir", "Ir", "Ir", "Ir", "W", "W", "W", "W", "Ir", "Ir", "Ir", "Ir", "W", "W", "W", "W", "Ir", "Ir", "Ir", "Ir"], "cartesian_positions_angstrom": [[-3.691, 4.144, -14.337], [-3.69, 1.416, -14.338], [-0.993, 4.144, -13.926], [-0.996, 1.413, -13.925], [-5.3, 2.765, -12.69], [-5.534, 0.043, -12.654], [-2.635, 0.056, -12.387], [-2.428, 2.778, -12.349], [-4.786, 2.727, -10.605], [-6.191, 5.448, -10.604], [-1.655, 2.723, -10.424], [-3.094, 0.0, -10.405], [-0.046, 1.794, -9.909], [-1.478, 4.544, -9.858], [-4.686, 4.512, -9.865], [-3.232, 1.813, -9.802], [-0.008, 1.811, -7.928], [-4.71, 4.529, -7.905], [-1.544, 4.548, -7.898], [-3.176, 1.82, -7.869], [-1.576, 2.725, -7.33], [-3.136, 5.44, -7.322], [-6.276, 0.005, -7.315], [-4.742, 2.724, -7.304], [-3.143, 5.444, -5.432], [-4.728, 2.726, -5.42], [0.005, 0.004, -5.428], [-1.575, 2.723, -5.437], [-4.716, 4.542, -4.757], [-6.297, 1.817, -4.755], [-1.57, 4.539, -4.763], [-3.148, 1.815, -4.764], [-4.718, 4.54, -2.798], [-6.291, 1.816, -2.798], [-1.573, 4.54, -2.798], [-3.145, 1.816, -2.798], [-3.145, 5.448, -2.226], [-4.718, 2.724, -2.226], [0.0, 0.0, -2.226], [-1.573, 2.724, -2.226], [-3.145, 5.448, -0.334], [-4.718, 2.724, -0.334], [0.0, 0.0, -0.334], [-1.573, 2.724, -0.334], [-4.718, 4.54, 0.334], [-6.291, 1.816, 0.334], [-1.573, 4.54, 0.334], [-3.145, 1.816, 0.334], [-4.718, 4.54, 2.3], [-6.291, 1.816, 2.3], [-1.573, 4.54, 2.3], [-3.145, 1.816, 2.3], [-3.145, 5.448, 2.872], [-4.718, 2.724, 2.872], [0.0, 0.0, 2.872], [-1.573, 2.724, 2.872], [-3.147, 5.446, 4.866], [-4.735, 2.726, 4.774], [0.001, 0.003, 4.763], [-1.558, 2.725, 4.777], [-4.766, 4.524, 5.411], [-6.29, 1.795, 5.436], [-1.526, 4.527, 5.407], [-3.148, 1.868, 5.38], [-3.144, 0.007, 7.499], [-6.287, 1.79, 7.384], [-4.74, 4.541, 7.444], [-1.545, 4.547, 7.44], [-3.152, 1.844, 7.389], [-1.554, 2.716, 7.933], [-4.743, 2.716, 7.968], [-6.283, 0.016, 8.122], [-1.509, 2.601, 9.776], [-4.823, 2.594, 9.824], [-6.283, 0.107, 10.035], [-3.169, 2.241, 10.752], [-0.046, 2.001, 10.742], [-1.378, 4.871, 11.335], [-4.914, 4.921, 11.543], [-3.042, 0.78, 12.705], [-3.02, 3.517, 12.858], [-0.128, 3.461, 13.047], [-0.188, 0.82, 13.252], [-4.571, 4.878, 14.493], [-4.542, 2.142, 14.483], [-1.911, 2.143, 14.861], [-1.894, 4.888, 14.872], [-6.261, 3.506, 16.1], [-6.258, 0.786, 16.145], [-3.59, 3.509, 16.611], [-3.588, 0.786, 16.611], [-1.631, 2.149, 17.792], [-1.632, 4.868, 17.786], [-5.296, 2.153, 18.291], [-5.298, 4.871, 18.29], [-3.351, 3.509, 19.484], [-3.339, 0.784, 19.476], [-0.674, 3.51, 19.952], [-0.662, 0.786, 19.942]]}, "structure_relaxed_in_r2scan": {"lattice_angstrom": [[0.0, 5.448, 0.0], [-6.291, 0.0, 0.0], [-1.415, 0.748, 35.481]], "species": ["W", "W", "W", "W", "Ir", "Ir", "Ir", "Ir", "N", "N", "N", "N", "Ga", "Ga", "Ga", "Ga", "N", "N", "N", "N", "Al", "Al", "Al", "Al", "N", "N", "N", "N", "Ga", "Ga", "Ga", "Ga", "N", "N", "N", "N", "Al", "Al", "Al", "Al", "N", "N", "N", "N", "Ga", "Ga", "Ga", "Ga", "N", "N", "N", "N", "Al", "Al", "Al", "Al", "N", "N", "N", "N", "Ga", "Ga", "Ga", "Ga", "Al", "N", "N", "N", "N", "Al", "Al", "Al", "N", "N", "N", "Ga", "W", "Ga", "Ga", "Ir", "Ir", "Ir", "Ir", "W", "W", "W", "W", "Ir", "Ir", "Ir", "Ir", "W", "W", "W", "W", "Ir", "Ir", "Ir", "Ir"], "cartesian_positions_angstrom": [[-3.642, 4.127, -14.345], [-3.651, 1.428, -14.339], [-0.913, 4.139, -13.881], [-0.924, 1.412, -13.881], [-5.232, 2.77, -12.684], [-5.441, 0.046, -12.665], [-2.601, 0.053, -12.404], [-2.363, 2.775, -12.37], [-4.799, 2.736, -10.58], [-6.177, 5.459, -10.548], [-1.675, 2.734, -10.368], [-3.081, 0.01, -10.41], [-0.057, 1.804, -9.916], [-1.465, 4.555, -9.861], [-4.674, 4.519, -9.868], [-3.25, 1.819, -9.809], [-0.01, 1.814, -7.902], [-4.704, 4.528, -7.88], [-1.544, 4.552, -7.874], [-3.184, 1.816, -7.848], [-1.581, 2.726, -7.345], [-3.135, 5.441, -7.323], [-6.272, 0.008, -7.322], [-4.745, 2.724, -7.305], [-3.141, 5.446, -5.416], [-4.728, 2.726, -5.405], [0.007, 0.004, -5.415], [-1.577, 2.724, -5.428], [-4.715, 4.543, -4.768], [-6.3, 1.818, -4.768], [-1.567, 4.539, -4.776], [-3.148, 1.817, -4.776], [-4.718, 4.54, -2.798], [-6.291, 1.816, -2.798], [-1.573, 4.54, -2.798], [-3.145, 1.816, -2.798], [-3.145, 5.448, -2.226], [-4.718, 2.724, -2.226], [0.0, 0.0, -2.226], [-1.573, 2.724, -2.226], [-3.145, 5.448, -0.334], [-4.718, 2.724, -0.334], [0.0, 0.0, -0.334], [-1.573, 2.724, -0.334], [-4.718, 4.54, 0.334], [-6.291, 1.816, 0.334], [-1.573, 4.54, 0.334], [-3.145, 1.816, 0.334], [-4.718, 4.54, 2.3], [-6.291, 1.816, 2.3], [-1.573, 4.54, 2.3], [-3.145, 1.816, 2.3], [-3.145, 5.448, 2.872], [-4.718, 2.724, 2.872], [0.0, 0.0, 2.872], [-1.573, 2.724, 2.872], [-3.142, 5.444, 4.791], [-4.718, 2.732, 4.773], [0.006, -0.006, 4.767], [-1.565, 2.729, 4.777], [-4.728, 4.541, 5.441], [-6.283, 1.802, 5.428], [-1.553, 4.545, 5.433], [-3.145, 1.827, 5.405], [-3.134, 0.009, 7.839], [-6.278, 1.794, 7.362], [-4.715, 4.545, 7.445], [-1.554, 4.55, 7.433], [-3.143, 1.821, 7.382], [-1.546, 2.711, 7.922], [-4.73, 2.712, 7.965], [-6.278, 0.015, 8.118], [-1.501, 2.572, 9.753], [-4.787, 2.582, 9.81], [-6.286, 0.088, 10.01], [-3.135, 2.216, 10.742], [-0.025, 2.019, 10.708], [-1.442, 4.878, 11.302], [-4.949, 4.913, 11.506], [-3.089, 0.796, 12.717], [-3.072, 3.533, 12.818], [-0.156, 3.481, 12.977], [-0.203, 0.835, 13.168], [-4.601, 4.88, 14.45], [-4.585, 2.163, 14.441], [-1.924, 2.153, 14.805], [-1.888, 4.899, 14.82], [-6.279, 3.522, 16.087], [-6.276, 0.798, 16.109], [-3.632, 3.519, 16.536], [-3.615, 0.801, 16.526], [-1.648, 2.165, 17.704], [-1.659, 4.882, 17.717], [-5.275, 2.161, 18.272], [-5.294, 4.887, 18.269], [-3.34, 3.523, 19.435], [-3.33, 0.798, 19.424], [-0.696, 3.523, 19.88], [-0.684, 0.804, 19.88]]}}], "notes_on_the_results": {"notes": ["at electron barriers under 0.21 eV the Fermi level is inside r²SCAN's own conduction band, whose electrons may hold the barrier up", "the search could add or remove atoms at the chemical potentials given, as if from a reservoir, and the interface energy includes what that gained; had the two crystals been their only source, with pure elements left over or the alloy's proportions shifted, the same cells would give 2.62 J/m², or less if those elements reacted in turn"]}, "run_times": ["structure search with the learned potential PET-MAD, 3 runs (77 to 99 atoms): 527 to 726 s each on 16 vCPUs (AMD EPYC).", "r²SCAN relaxation in our DFT code, 3 runs (77 to 99 atoms): 120 to 256 s each on 16 vCPUs (Intel Xeon).", "r²SCAN single point in our DFT code (77 atoms): 245 s on 16 vCPUs (Intel Xeon).", "r²SCAN single point in our DFT code, 2 runs (78 to 99 atoms): 93 s each on 16 vCPUs (AMD EPYC, Intel Xeon)."]}